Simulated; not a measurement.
{"formula": "Y5Fe2Bi", "space_group": "I4/mcm", "property": "magnetic ground state among collinear orders", "method": {"name": "r²SCAN", "program": "dft", "known_error": "On metals of V to Ni other than oxides and halides in our tests, it told rightly whether a magnet has a net moment or is an antiferromagnet in 82 of 96, made strong magnets' net moments 14% too large on average, and gave moments to 13 of 22 that have no magnetic order. Its competing phases and elements may have used any of our builds. Put on one zero, their energies agreed within 0.13 meV per atom in nine of ten, but about one magnetic run in fifty ended in another state."}, "notes": ["The moments are spins alone, and a site's is that within a sphere whose radius is about 0.4 of its atom's shortest bond.", "A label such as Y2 counts that element's sites, in the structure's order.", "The values with spin–orbit coupling rest on a further run, with no atom moved and the spins started along c. All the others leave it out.", "r²SCAN puts the magnetic metals Cr, Fe and Co too low in energy beside many of their compounds, so one that has been made can seem unstable, most of all where that element is among its competing phases.", "Plain r²SCAN's moments in the antiferromagnetic metals that we tested were about right where the measured ones are large, but 1 to 2 μB too high where those are about 2 μB or less. Plain r²SCAN also gives moments, small or large, to many metals that have no magnetic order."], "caution": "Some of these results are doubtful; see the notes after them.", "values": {"magnetic_order": "antiferromagnetic", "kind_of_order_is_decided_in_this_method": true, "net_moment_μB_per_formula_unit": 0.0, "site_moments_μB": {"Y2": [0.33, -0.33, 0.11, -0.11], "Fe": [2.66, -2.66, 2.62, -2.62]}, "with_spin_orbit": {"sizes_of_spin_moments_μB": {"Y": {"from": 0.0, "to": 0.34}, "Fe": 2.63}}, "without_it_on_the_same_k_points": {"sizes_of_spin_moments_μB": {"Y": {"from": 0.0, "to": 0.34}, "Fe": 2.64}}, "list_of_orders": [{"order": "spins opposed in none of the Fe–Fe pairs at 2.49 Å, half at 4.35 Å and all at 7.45 Å", "energy_meV_per_magnetic_atom": -35}, {"order": "the ground state's order (spins opposed in none of the Fe–Fe pairs at 2.49 Å, half at 4.35 Å and none at 7.45 Å)", "energy_meV_per_magnetic_atom": -27}, {"order": "parallel spins", "energy_meV_per_magnetic_atom": 0}, {"order": "spins opposed in none of the Fe–Fe pairs at 2.49 Å, none at 4.35 Å and all at 7.45 Å", "energy_meV_per_magnetic_atom": 2.1}, {"order": "spins opposed in all of the Fe–Fe pairs at 2.49 Å, half at 4.35 Å and half at 7.45 Å", "energy_meV_per_magnetic_atom": 171}]}, "structure": {"cell": {"a": 7.554, "c": 14.875}, "sites": [["Y", "4c", 0, 0, 0], ["Y", "16l", 0.1675, 0.6675, 0.1346], ["Fe", "8h", 0.3853, 0.8853, 0], ["Bi", "4a", 0, 0, 0.25]], "relaxed_in": "r²SCAN", "starting_structure": "a calculated one from the Alexandria database"}, "ground_state": {"method": "r²SCAN", "program": "dft", "energy_above_hull_meV_per_atom": 64}, "notes_on_the_results": {"notes": ["By their coarse meshes of k-points, the list's energies can be several meV off.", "Spins are parallel out to 2.45 Å, and opposed in half of the Fe–Fe pairs at 4.29 Å and in all at 6.07 Å. The spins form (110) layers 1.2 to 2.9 Å apart, three up and three down.", "This is the lowest state found from 11 collinear starts. The list's distances and energies, per Fe, are from rougher runs with fewer k-points, on the structure relaxed from parallel spins. With the two compared states relaxed and with the full k-points, this state lies 67 meV per Fe below parallel spins. The order that is lowest in the list ends 9.7 meV per Fe above this one. The list leaves out further states, from +65 up.", "In its magnetic order, a distortion strains the crystal by up to 1.4% and shifts atoms by up to 0.05 Å, which is averaged out in the structure that is given."]}}